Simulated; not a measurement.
{"property": "formation energy and charge levels of a defect in a 2D semiconductor or insulator", "host": "monolayer PtSe₂ (1T)", "formula": "PtSe2", "defect": "Os on a site of Pt beside an adatom of H", "symbol": "Os_Pt–H_ad", "series": ["Atoms on a site of Pt, beside an adatom of H, in monolayer PtSe₂, with what is put in changing", "Monolayers with Os on the site of a cation beside H as an adatom, with the host changing"], "method": "Plane-wave PAW DFT in our DFT code, on a free-standing monolayer that repeats only in its plane, with no symmetry and no vibrations. r²SCAN+rVV10 made 111 rough relaxations in a cell of 36 sites at one k-point, from different sites, remade bonds, random moves and net spins, and from the lowest neutral shapes among 120 relaxations in a learned potential. The search had no starts from the learned potential PET-MAD. In 3,051 other cases its starts gave a neutral form over 0.1 eV (4% of a typical gap) below the other first starts' in 1.0%, and such a form of another defect in 2.4%. That test covered only neutral states. r²SCAN+rVV10 relaxed the lowest few at each charge in the main cell of 75 sites at Γ, and HSE06, which has no dispersion here, relaxed the lowest few of those, and each charge's shape at the next. r²SCAN+rVV10 also tried HSE06's lowest. rev-vdW-DF2 relaxed only r²SCAN+rVV10's lowest, or failing that HSE06's. Each of these three functionals has its own lattice, which is held. Forces were brought under 0.025 eV/Å. The charges from −2 to +2 were tried. The screened hybrid is a single point on HSE06's structure. It is r²SCAN with a share of exact exchange that follows the sheet's calculated screening, from 6% at short range to 100% at long range. Spin–orbit coupling is only in the values that name it, which are single points with any moment along the normal. Each listed charge's lowest state in the main cell was tested by our DFT code's search for lower electronic states. A charged cell is corrected to a lone defect by our own form of the dielectric-slab correction (after Komsa and others, Phys. Rev. X 4, 031044), with r²SCAN+rVV10's static polarisabilities and the far atoms' potentials.", "lab_check_and_known_error": "This kind missed its lab check for levels, sites and ionisation energies, and passed it for the type of doping. The levels were measured by tunnelling in Mo and W dichalcogenides on substrates, while these sheets are free, and are themselves uncertain by 0.1 to 0.35 eV. With spin–orbit shifts added, HSE06's one-electron levels missed 21 measured depths by 0.30 eV on average (14% of the gap, against a mark of 10%), mostly by being shallower, and ordered 87% of clearly different pairs rightly. Its charge transition levels missed 12 by 0.29 eV (15%), the screened hybrid's by 0.27 (14%), and both ordered only 55% rightly. HSE06 had the measured type of doping in 24 of 26 cases, and the site, shape or spin in 10 of 14, some of them measured on thicker crystals, and two hosts' ionisation energies missed by 3% on average. Before doubtful measurements were set aside those were 25 of 29, 10 of 15 and, for three hosts, 6%. No formation energy was checked against a measurement. In r²SCAN+rVV10, and mostly in Mo and W dichalcogenides, a cell about twice as large moved formation energies and levels by 0.02 eV on average (under 1% of the mean energy or gap), though a shallow carrier's can move by 0.2. In that functional VASP repeated 49 formation energies to 0.02 eV on average (0.7% of their mean size), and 99 levels to under 0.01 eV (0.3% of the gap). In 59 cases from across this kind, a search with three times the starts found an HSE06 state that was over 0.1 eV lower (4% of a typical gap) at 10 of 195 charges, by up to 0.85 eV, though at none in a Mo or W dichalcogenide.", "definitions": "A defect counts as named while its guests stay near their sites and no other atom leaves its own by most of a bond. Other defects of the same atoms, such as swaps, weren't searched in full. Charge transition levels are thermodynamic, between the lowest shapes and spins found at each charge, and include the weakly screened energy of charging a sheet in vacuum. Of the band gaps, only the screened hybrid's and G₀W₀'s have that energy too, so a level just beyond another method's edge (a negative depth) can be inside a free sheet's gap. The screened hybrid's depths can be a few tenths of an eV too large, as its gap is mostly wider than G₀W₀'s and lacks spin–orbit coupling. A substrate or a dielectric would narrow the gap, and make donors and acceptors shallower. A carrier spreads over the cell if its mean weight on the outer half of the atoms is over 60% of that on all. A charge that is only such a carrier isn't counted, and a method that doesn't hold a charge has no value for its levels. A defect that is positive at mid-gap acts as a donor, and one that is negative as an acceptor, while a neutral one may still be a deep trap. There two charges are given where a level lies within 0.1 eV, and a neutral defect's spread carrier counts as given up. The screening length is 2π times the in-plane polarisability. One-electron levels are Kohn–Sham eigenvalues above that method's valence band, aligned by the far atoms with no charge correction. They're among the ten bands on either side of the last filled one, less those that spread over the cell. Without spin or spin–orbit coupling each holds two electrons. HSE06's solid reservoirs have r²SCAN+rVV10's cells, which are scaled to its own minimum unless they hold layers, chains or molecules. In a limit that is rich in one of the host's elements, the monolayer sets the other's, and no further compound is considered. A method in which the monolayer is unstable against its elements has no such limits. Heights count from the bent sheet, and nearest atoms are in Å from the defect's middle, with z along the normal. Moments are Hirshfeld's. A small v is a vacancy.", "notes": ["HSE06 suits metals poorly, so its formation energies that rest on metallic Pt are less sure, though the levels don't rest on that. In HSE06, r²SCAN+rVV10 and rev-vdW-DF2 that metal has a cohesion of about 4.9, 6.1 and 5.9 eV an atom.", "HSE06 suits metals poorly, so its formation energies that rest on metallic Os are less sure, though the levels don't rest on that. In HSE06, r²SCAN+rVV10 and rev-vdW-DF2 that metal has a cohesion of about 7.5, 8.6 and 8.7 eV an atom.", "Os_Pt–H_ad(+1) is counted, in r²SCAN+rVV10 and the runs that start from it, with another shape. There: One Os lies 0.42 Å along the normal from a site of Pt, with 1 H at 1.59 Å and 6 Se at 2.48 (×3) and 2.59 (×3) Å. One H lies 2.01 Å along the normal from a site of Pt, with 1 Os at 1.59 Å. The Os and the H are 1.59 Å apart.", "In HSE06 the level to the charge +2 lies well inside the valence band, and isn't listed.", "In r²SCAN+rVV10 the level to the charge -2 lies well inside the conduction band, and isn't listed."], "host_values": {"lattice_constants_Å": {"HSE06": [3.692], "r²SCAN+rVV10": [3.684], "rev-vdW-DF2": [3.719]}, "bonds_in_HSE06_Å": {"Pt–Se": [2.5]}, "band_gap_eV": {"HSE06": 1.98, "screened hybrid": 2.47, "r²SCAN+rVV10": 1.57, "rev-vdW-DF2": 1.3, "r²SCAN+rVV10 with spin–orbit coupling": 1.4, "G₀W₀ from r²SCAN, on HSE06's structure": 2.35}, "valence_band_from_the_vacuum_eV": {"HSE06": -6.13, "screened hybrid": -6.44, "r²SCAN+rVV10": -5.95, "rev-vdW-DF2": -5.86, "r²SCAN+rVV10 with spin–orbit coupling": -5.75}, "static_screening_length_in_r²SCAN+rVV10_Å": 45.9, "formation_energy_eV_per_formula_unit": {"HSE06": -1.55, "r²SCAN+rVV10": -1.06, "rev-vdW-DF2": -0.88}}, "formation_energy_when_neutral_eV": {"from hcp Os, H₂ gas and fcc Pt": {"HSE06": 1.84, "r²SCAN+rVV10": 1.82, "rev-vdW-DF2": 1.81}, "on the two limits": "They are lower bounds, since a guest's own compounds with the host's elements may form first, which can raise them by several eV.", "Pt-rich, with Os from hcp Os and H from H₂ gas": {"HSE06": 1.84, "r²SCAN+rVV10": 1.82, "rev-vdW-DF2": 1.81}, "Se-rich, with Os from hcp Os and H from H₂ gas": {"HSE06": 0.29, "r²SCAN+rVV10": 0.76, "rev-vdW-DF2": 0.93}}, "energy_to_part_it_into_its_two_neutral_defects_eV": {"HSE06": 0.96, "r²SCAN+rVV10": 0.97, "rev-vdW-DF2": 1.07}, "charge_with_the_Fermi_level_at_mid_gap": {"HSE06": "0 or -1", "screened hybrid": "0", "r²SCAN+rVV10": "0", "rev-vdW-DF2": "0"}, "charges_stable_within_the_gap": {"HSE06": [0, -1], "screened hybrid": [1, 0, -1]}, "charge_transition_levels": [{"transition": "(+1/0)", "caution": "Some of these results are doubtful; see the notes after them.", "from_the_vacuum_eV": {"HSE06": -6.14, "screened hybrid": -6.18, "r²SCAN+rVV10": -5.99, "rev-vdW-DF2": -5.93, "r²SCAN+rVV10 with spin–orbit coupling": -5.94}, "above_the_valence_band_eV": {"HSE06": 0.0, "screened hybrid": 0.27, "r²SCAN+rVV10": -0.04, "rev-vdW-DF2": -0.07, "r²SCAN+rVV10 with spin–orbit coupling": -0.19}, "below_the_conduction_band_eV": {"HSE06": 1.98, "screened hybrid": 2.21, "r²SCAN+rVV10": 1.61, "rev-vdW-DF2": 1.37, "r²SCAN+rVV10 with spin–orbit coupling": 1.58}, "notes_on_the_results": {"caution": ["At the charge +1, r²SCAN+rVV10 has another shape or spin than HSE06, and rev-vdW-DF2 starts from that."]}}, {"transition": "(0/-1)", "from_the_vacuum_eV": {"HSE06": -5.12, "screened hybrid": -5.08, "r²SCAN+rVV10": -5.03, "rev-vdW-DF2": -5.05, "r²SCAN+rVV10 with spin–orbit coupling": -4.98}, "above_the_valence_band_eV": {"HSE06": 1.01, "screened hybrid": 1.36, "r²SCAN+rVV10": 0.92, "rev-vdW-DF2": 0.82, "r²SCAN+rVV10 with spin–orbit coupling": 0.77}, "below_the_conduction_band_eV": {"HSE06": 0.97, "screened hybrid": 1.11, "r²SCAN+rVV10": 0.65, "rev-vdW-DF2": 0.49, "r²SCAN+rVV10 with spin–orbit coupling": 0.63}}], "agreement_of_the_methods": "HSE06, r²SCAN+rVV10 and rev-vdW-DF2 agree on the sign of the formation energy from the elements, and span 0.03 eV, or 2% of the largest. HSE06, screened hybrid, r²SCAN+rVV10 and rev-vdW-DF2 agree on its charge at mid-gap, though a level lies close to there. From the vacuum, the 4 functionals' (+1/0) levels span 0.25 eV, or 13% of HSE06's gap. From the vacuum, the 4 functionals' (0/-1) levels span 0.09 eV, or 5% of HSE06's gap.", "states": [{"charge": 1, "method": "HSE06", "net_spin_μB": 2, "structure": "One Os lies 0.17 Å sideways from a site of Pt, with 6 Se at 2.45 (×2), 2.50, 2.53, 2.55 and 2.57 Å. One H lies 1.39 Å beyond the sheet's outer plane of atoms, in line with a site of Se along the normal, with 1 Se at 1.48 Å. The Os and the H are 3.57 Å apart.", "largest_moments_μB": ["Os 1.27", "Se 0.12", "Se 0.06", "Se 0.05", "Se 0.05"], "Bader_charges_e": ["Os +0.66", "H -0.02"], "one_electron_levels_in_the_gap_eV": {"HSE06": ["1.86: up, empty, 58% on Se, 37% on Pt", "1.06: down, empty, 45% on Os, 42% on Se, 13% on Pt", "1.16: down, empty, 49% on Os, 36% on Se, 15% on Pt", "1.89: down, empty, 58% on Se, 37% on Pt"], "r²SCAN+rVV10 with spin–orbit coupling": ["0.14: empty", "0.24: empty", "1.35 (×2): empty"]}, "charge_correction_eV": 0.77, "nearest_atoms": ["Os 1.05 0.58 0.07", "H -1.05 -0.58 2.71", "Se -0.92 -0.50 1.24", "Se -0.92 1.59 -1.23", "Se 2.73 1.68 -1.32", "Se 2.76 -0.52 1.45", "Se 0.87 -1.56 -1.30", "Se 0.96 2.74 1.32", "Pt -2.83 0.57 0.07", "Pt -0.97 -2.67 0.05", "Pt 4.56 0.58 0.03", "Pt 2.72 -2.63 0.05", "Pt 2.76 3.81 -0.01", "Pt -0.95 3.76 0.03", "Se -2.83 -3.73 1.35"], "next_states_found": [{"higher_by_eV": {"HSE06": 0.05}, "net_spin_μB": 2, "structure": "One Os lies 0.41 Å along the normal from a site of Pt, with 1 H at 1.58 Å and 6 Se at 2.48 (×3) and 2.58 (×3) Å. One H lies 2.00 Å along the normal from a site of Pt, with 1 Os at 1.58 Å. The Os and the H are 1.58 Å apart."}, {"higher_by_eV": {"HSE06": 0.14}, "net_spin_μB": 0, "structure": "One Os lies 0.33 Å along the normal and 0.29 Å sideways from a site of Pt, with 1 H at 1.59 Å, 6 Se at 2.43, 2.48, 2.52, 2.55, 2.57 and 2.65 Å and 1 Pt at 3.24 Å. One H lies 1.89 Å along the normal and 0.49 Å sideways from a site of Pt, with 1 Os at 1.59 Å. The Os and the H are 1.59 Å apart."}]}, {"charge": 0, "method": "HSE06", "net_spin_μB": 1, "structure": "One Os lies 0.35 Å along the normal and 0.05 Å sideways from a site of Pt, with 1 H at 1.58 Å and 6 Se at 2.50 (×3), 2.56 (×2) and 2.59 Å. One H lies 1.93 Å along the normal and 0.05 Å sideways from a site of Pt, with 1 Os at 1.58 Å. The Os and the H are 1.57 Å apart.", "largest_moments_μB": ["Os 0.63"], "Bader_charges_e": ["Os +0.60", "H -0.02"], "one_electron_levels_in_the_gap_eV": {"HSE06": ["1.96: up, empty, 58% on Se, 37% on Pt", "0.09: down, filled, 72% on Se, 14% on Os, 12% on Pt", "1.01: down, empty, 43% on Os, 40% on Se, 14% on Pt", "1.98: down, empty, 58% on Se, 37% on Pt"], "r²SCAN+rVV10 with spin–orbit coupling": ["0.05 (×2): filled", "0.13: filled", "0.43: empty", "1.38: empty"]}, "nearest_atoms": ["Os 0.04 -0.03 0.46", "H -0.04 0.03 2.03", "Se -1.75 1.01 -1.10", "Se 0.01 2.27 1.44", "Se 1.76 1.02 -1.12", "Se 0.00 -2.04 -1.12", "Se -1.96 -1.15 1.44", "Se 1.99 -1.15 1.51", "Pt 3.70 -0.01 0.08", "Pt 1.86 -3.20 0.08", "Pt -3.70 -0.01 0.07", "Pt -1.84 3.21 0.07", "Pt 1.85 3.22 0.06", "Pt -1.86 -3.21 0.06"], "next_states_found": [{"higher_by_eV": {"HSE06": 0.26}, "net_spin_μB": 1, "structure": "One Os lies 0.06 Å along the normal and 0.05 Å sideways from a site of Pt, with 6 Se at 2.45, 2.49 (×3) and 2.54 (×2) Å. One H lies 1.34 Å beyond the sheet's outer plane of atoms, in line with a site of Se along the normal, with 1 Se at 1.49 Å. The Os and the H are 3.54 Å apart."}]}, {"charge": -1, "method": "HSE06", "net_spin_μB": 0, "structure": "One Os lies 0.34 Å along the normal from a site of Pt, with 1 H at 1.58 Å and 6 Se at 2.49 (×3) and 2.57 (×3) Å. One H lies 1.91 Å along the normal from a site of Pt, with 1 Os at 1.58 Å. The Os and the H are 1.58 Å apart.", "Bader_charges_e": ["Os +0.50", "H -0.05"], "one_electron_levels_in_the_gap_eV": {"HSE06": ["0.39 (×2): filled, 52% on Se, 31% on Os, 13% on Pt"], "r²SCAN+rVV10 with spin–orbit coupling": ["0.32 (×2): filled", "0.45 (×2): filled"]}, "charge_correction_eV": 0.74, "nearest_atoms": ["Os 0.00 0.00 0.42", "H 0.00 0.00 2.00", "Se 0.00 -2.05 -1.12", "Se -1.78 1.03 -1.12", "Se 1.78 1.03 -1.12", "Se 0.00 2.28 1.41", "Se 1.97 -1.14 1.41", "Se -1.97 -1.14 1.41", "Pt -1.85 3.22 0.06", "Pt 3.71 -0.01 0.05", "Pt -1.86 -3.21 0.05", "Pt -3.71 -0.01 0.06", "Pt 1.86 -3.21 0.05", "Pt 1.85 3.22 0.05"]}], "lowest_neutral_shapes_of_the_search": [{"method": "r²SCAN+rVV10, roughly, in the small cell", "above_the_lowest_eV": 0.0, "net_spin_μB": 1, "structure": "One Os lies 0.35 Å along the normal and 0.05 Å sideways from a site of Pt, with 1 H at 1.58 Å and 6 Se at 2.48, 2.50 (×2), 2.56 (×2) and 2.60 Å. One H lies 1.94 Å along the normal from a site of Pt, with 1 Os at 1.58 Å. The Os and the H are 1.58 Å apart."}, {"method": "r²SCAN+rVV10, roughly, in the small cell", "above_the_lowest_eV": 0.41, "net_spin_μB": 1, "structure": "One Os lies 0.07 Å along the normal and 0.05 Å sideways from a site of Pt, with 6 Se at 2.48 (×4) and 2.54 (×2) Å. One H lies 1.36 Å beyond the sheet's outer plane of atoms, leaning from its nearest atom, with 1 Se at 1.49 Å. The Os and the H are 3.58 Å apart."}, {"method": "r²SCAN+rVV10, roughly, in the small cell", "above_the_lowest_eV": 0.75, "net_spin_μB": 1, "structure": "One Os lies 0.05 Å along the normal and 0.19 Å sideways from a site of Pt, with 6 Se at 2.46, 2.50 (×2), 2.54 (×2) and 2.57 Å. One H lies 1.17 Å beyond the sheet's outer plane of atoms, leaning from its nearest atom, with 1 Se at 1.50 Å. Of the host's atoms, these have drawn apart: Pt–Se from 2.51 to 3.09 Å. The Os and the H are 3.12 Å apart."}], "run_times": ["r²SCAN+rVV10 single point in our DFT code (36 atoms): 16 s on 4 vCPUs (AMD EPYC).", "r²SCAN+rVV10 rough relaxations of the search, up to eight in turn, in our DFT code, 21 runs (37 atoms): 109 to 1,613 s each on 4 vCPUs (AMD EPYC 9755).", "relaxations with a learned potential, and not DFT (37 atoms): 3 s on one shared H100.", "r²SCAN+rVV10 single point in our DFT code, 6 runs (75 to 76 atoms): 33 to 180 s each on 16 vCPUs (AMD EPYC, AMD EPYC 9755).", "r²SCAN+rVV10 relaxation in our DFT code, 11 runs (76 atoms): 88 to 444 s each on 16 vCPUs (AMD EPYC 9755, Intel Xeon 6975P-C).", "HSE06 single point in our DFT code (75 atoms): 195 s on 16 vCPUs (AMD EPYC).", "HSE06 relaxation in our DFT code, 11 runs (76 atoms): 14 to 96 s each on one H100.", "HSE06 search for a lower electronic state in our DFT code, 7 runs (76 atoms): 36 to 88 s each on one H100.", "r²SCAN+rVV10 search for a lower electronic state in our DFT code, 6 runs (76 atoms): 351 to 1,635 s each on 16 vCPUs (AMD EPYC 9755).", "screened hybrid single point in our DFT code (75 atoms): 23 s on one H200.", "screened hybrid single point with a search for a lower electronic state in our DFT code, 4 runs (76 atoms): 46 to 126 s each on one H100.", "rev-vdW-DF2 single point in our DFT code (75 atoms): 33 s on 16 vCPUs (AMD EPYC).", "rev-vdW-DF2 relaxation with a search for a lower electronic state in our DFT code, 4 runs (76 atoms): 176 to 358 s each on 16 vCPUs (AMD EPYC 9755).", "r²SCAN+rVV10 spin–orbit single point in our DFT code (75 atoms): 12 s on one H100.", "r²SCAN+rVV10 spin–orbit single point with a search for a lower electronic state in our DFT code, 4 runs (76 atoms): 20 to 38 s each on one H100."]}